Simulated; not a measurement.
{"formula": "C30H28O4S4", "space_group": "P-1", "property": "Bader charges", "method": {"name": "r²SCAN+rVV10, with Bader's analysis of the density", "program": "our DFT code", "known_error": "In our tests on over 100 crystals, our DFT code's and VASP's mean charges of an element differed by 0.01 e in the median, and by about 0.3 e at most, in perchlorates, where our DFT code's match a calculation with all the electrons."}, "notes": ["Sites are numbered by element in the order of the structure's list, and are given only where an element's atoms differ by 0.05 e or more.", "A Bader charge is not an oxidation state: in a salt it's usually smaller, and in an alloy it also counts how the atoms share the space.", "Our own script averages the atoms' charges, and gives any maximum of the density on a bond between two like atoms of a non-metal or metalloid to those atoms.", "The remaining notes are on the crystal's structure and ground state.", "In a crystal of molecules, the gap in r²SCAN+rVV10 was typically 35 to 45% narrower than by G₀W₀ in our tests."], "values": {"mean_charges_e": {"C": 0.07, "H": 0.08, "O": -1.17, "S": 0.12}, "charges_of_unlike_sites_e": {"C1": -0.02, "C2": -0.15, "C3": -0.02, "C4": 0.62, "C5": -0.02, "C6": -0.14, "C7": 0.0, "C8": -0.15, "C9": -0.02, "C10": 0.6, "C11": -0.01, "C12": -0.14, "C13": -0.03, "C14": 0.03, "C15": 0.45, "H1": 0.07, "H2": 0.05, "H3": 0.1, "H4": 0.61, "H5": 0.02, "H6": 0.05, "H7": 0.06, "H8": 0.01, "H9": 0.01, "H10": 0.06, "H11": 0.01, "H12": 0.03, "H13": 0.02, "H14": 0.02, "S1": 0.14, "S2": 0.09}, "mean_basin_volumes_Å3": {"C": 10.1, "H": 6.6, "O": 13.8, "S": 24.2}}, "structure": {"cell": {"a": 8.454, "b": 9.064, "c": 9.95, "alpha": 104.05, "beta": 106.06, "gamma": 108.66}, "sites": [["C", "2i", 0.0395, 0.2818, 0.004], ["C", "2i", 0.0459, 0.8271, 0.8142], ["C", "2i", 0.0715, 0.8418, 0.9624], ["C", "2i", 0.0943, 0.3166, 0.3035], ["C", "2i", 0.179, 0.4231, 0.12], ["C", "2i", 0.2064, 0.4408, 0.2687], ["C", "2i", 0.2114, 0.0311, 0.5337], ["C", "2i", 0.2198, 0.9353, 0.6238], ["C", "2i", 0.249, 0.9942, 0.4053], ["C", "2i", 0.267, 0.8004, 0.5847], ["C", "2i", 0.2975, 0.8626, 0.3667], ["C", "2i", 0.3069, 0.7662, 0.4562], ["C", "2i", 0.3107, 0.4666, 0.8073], ["C", "2i", 0.3848, 0.654, 0.8926], ["C", "2i", 0.4264, 0.7574, 0.7983], ["H", "2i", 0.017, 0.2672, 0.8881], ["H", "2i", 0.1807, 0.9532, 0.0522], ["H", "2i", 0.1728, 0.1336, 0.5632], ["H", "2i", 0.2138, 0.4425, 0.5112], ["H", "2i", 0.1733, 0.4185, 0.7243], ["H", "2i", 0.2412, 0.0703, 0.3368], ["H", "2i", 0.2683, 0.5208, 0.097], ["H", "2i", 0.2886, 0.6826, 0.9366], ["H", "2i", 0.3061, 0.3979, 0.8832], ["H", "2i", 0.3326, 0.8351, 0.2694], ["H", "2i", 0.3955, 0.4371, 0.749], ["H", "2i", 0.4683, 0.8902, 0.8602], ["H", "2i", 0.4664, 0.258, 0.2382], ["H", "2i", 0.4891, 0.3036, 0.0111], ["O", "2i", 0.1191, 0.331, 0.4458], ["O", "2i", 0.2645, 0.6988, 0.6659], ["S", "2i", 0.1812, 0.003, 0.7887], ["S", "2i", 0.3934, 0.6129, 0.4189]], "relaxed_in": "r²SCAN+rVV10", "starting_structure": "a measured one from the Crystallography Open Database"}, "ground_state": {"method": "r²SCAN+rVV10", "program": "our DFT code", "energy_above_hull_meV_per_atom": 189, "magnetic_order": "none"}, "run_times": {"this_property": ["Our DFT code, r²SCAN+rVV10 single point with Bader charges (66 atoms, 80 k-points): 35 s on 16 vCPUs (AMD EPYC)."]}}